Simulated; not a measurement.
{"material": "amorphous C₇₄Si₂₁O₅ at 2.831 g/cm³", "family": "covalent amorphous films", "design": {"base": "C", "second": "O", "second_percent": 5, "third": "Si", "third_percent": 21, "fourth": null, "fourth_percent": 0, "packing": 97}, "nominal_atomic_percent": {"C": 74.0, "O": 5.0, "Si": 21.0}, "method": "One cell of this glass, which learned potentials quenched from the melt and DFT then relaxed. One cell's values scatter about the glass's. Springs hindered gas molecules from forming while it was hot, and O from bonding to C or H. The density is an input. So fast a quench leaves far more dangling bonds than a real film has, and the composition may really crystallise or unmix. VASP then calculated the cells in r²SCAN+rVV10 at one k-point, without spin. A cell counts as relaxed if no force is over 0.15 eV/Å. A learned potential proposes how the ions follow a strain or a field, and directions in which it slides are pinned. That can leave one cell's modulus a fifth too high. The moduli are Voigt's averages, an upper bound. Neighbours are counted within 0.4 Å of the sum of their covalent radii but not across four-membered rings, and their means are over the atoms other than hydrogen. The mean bond length averages each kind of bond's median, and leaves out bonds to hydrogen. The formation energy is from the elements' crystals and molecules, whose runs had their own cutoff and k-meshes, with no correction. The electrons' responses are plain r²SCAN's. The spectrum is of independent electrons on a finer mesh, with the empty bands raised by HSE06's shift. The index is at 633 nm, from ε∞ in a finite field, with that spectrum's dispersion. A defect's absorption can pull a cell's index below √ε∞.", "check_against_measurements": {"summary": "Against measurements on deposited films, at their measured densities, this method's mean error, and its root-mean-square error in a change, were: Young's modulus 15% high and 31% (9 cases, and 4 with no value); index 31% high and 76% (10 cases, and 7 with no value); dielectric constant κ 4% low and 23% (13 cases, and 1 with no value). Over amorphous materials of all sorts, they were 1% high and 2% for 50 bond lengths, and 1% high and 13% for 53 coordination numbers. The index did no better than predicting no change. No formation energy or thermal conductivity was compared.", "properties": {"Young's modulus": {"bar": "missed, with an error in a change of 31%, against a bar of 22% and 143% for predicting no change", "least_change_taken_as_resolved": "37%"}, "dielectric constant κ": {"bar": "missed, with an error in a change of 23%, against a bar of 15% and 40% for predicting no change", "least_change_taken_as_resolved": "27%"}, "mean bond length": {"bar": "missed, with an error in a change of 2.7% among films, against a bar of 2% and 22% for predicting no change", "least_change_taken_as_resolved": "4%"}, "mean coordination number": {"bar": "missed, with an error in a change of 13% (15% among films), against a bar of 10% and 69% for predicting no change", "least_change_taken_as_resolved": "17%"}}, "failed": {"refractive index": "an error in a change of 76%, against a bar of 3.5% and 18% for predicting no change"}}, "atoms_in_the_cell": {"C": 74, "O": 5, "Si": 21}, "density_g_per_cm3": 2.831, "youngs_modulus_gpa": 315.445, "mean_coordination": 3.5, "mean_bond_length_angstrom": 1.663, "formation_energy_ev_per_atom": 0.281, "pressure_gpa": 4.896, "bulk_modulus_gpa": 212.394, "shear_modulus_gpa": 125.929, "failures": [], "structure_from_the_learned_potential": {"cubic_cell_side_angstrom": 9.705, "positions_angstrom": {"C": [[9.555, 4.862, 9.501], [6.544, 0.757, 4.006], [4.256, 8.829, 1.004], [0.471, 2.623, 2.73], [7.984, 5.17, 7.616], [0.17, 3.81, 2.021], [9.562, 5.068, 2.612], [8.491, 7.264, 2.311], [0.126, 7.314, 9.315], [4.843, 8.357, 9.437], [4.312, 0.803, 5.548], [6.439, 9.092, 1.98], [0.9, 0.235, 4.392], [7.015, 0.596, 9.382], [2.99, 9.052, 3.596], [5.166, 5.763, 4.625], [8.609, 8.896, 8.368], [7.358, 1.779, 8.688], [2.188, 9.218, 4.879], [4.005, 8.182, 8.334], [1.584, 1.894, 7.485], [2.089, 9.221, 7.183], [7.103, 9.129, 8.508], [0.018, 5.332, 3.975], [8.989, 6.376, 4.641], [0.872, 0.092, 2.786], [1.137, 1.641, 4.867], [0.886, 0.171, 9.445], [5.215, 9.65, 4.589], [3.2, 7.28, 6.106], [9.002, 7.48, 7.984], [0.576, 1.382, 0.619], [0.623, 1.394, 2.041], [6.479, 6.935, 8.105], [2.869, 9.162, 1.154], [5.81, 5.211, 0.757], [2.844, 0.404, 5.958], [5.398, 6.513, 7.088], [6.481, 9.419, 7.094], [6.031, 6.549, 5.672], [9.363, 4.6, 8.036], [6.695, 0.536, 1.025], [1.975, 8.141, 6.053], [0.876, 2.73, 4.111], [7.682, 8.421, 4.256], [5.448, 6.21, 1.859], [7.824, 6.601, 7.869], [9.182, 0.284, 7.462], [6.786, 2.956, 9.226], [9.457, 8.81, 0.007], [9.212, 6.14, 1.769], [2.699, 8.724, 8.453], [9.437, 6.106, 0.394], [5.83, 3.995, 1.453], [6.303, 7.944, 9.173], [5.685, 5.497, 3.218], [0.953, 0.468, 7.829], [8.354, 1.611, 7.546], [2.216, 9.333, 9.652], [8.298, 7.272, 3.76], [5.998, 4.207, 2.858], [4.982, 9.029, 2.197], [6.367, 1.879, 3.103], [4.401, 9.135, 3.454], [0.244, 2.539, 9.679], [2.111, 1.739, 6.013], [6.341, 3.139, 3.656], [7.341, 9.424, 3.218], [6.404, 2.855, 0.851], [6.506, 1.748, 1.685], [4.193, 7.424, 7.112], [0.046, 3.74, 0.634], [2.253, 9.268, 2.445], [4.884, 5.085, 7.453]], "O": [[4.336, 1.664, 8.237], [2.435, 6.571, 1.08], [3.272, 2.262, 0.835], [2.918, 3.956, 8.926], [3.522, 2.684, 3.364]], "Si": [[1.325, 4.409, 4.792], [0.26, 7.265, 6.218], [6.306, 8.39, 5.533], [5.294, 1.089, 7.056], [2.013, 6.939, 9.236], [9.006, 9.057, 1.959], [3.646, 2.491, 5.012], [9.076, 9.38, 5.471], [6.757, 7.428, 1.307], [7.474, 1.294, 5.854], [3.735, 3.441, 1.913], [2.989, 2.354, 8.872], [3.314, 6.122, 4.573], [6.35, 4.702, 8.661], [1.073, 5.177, 6.872], [0.006, 2.781, 7.901], [3.504, 5.933, 2.15], [7.643, 5.523, 5.768], [3.069, 5.27, 7.968], [7.077, 3.398, 5.273], [4.966, 4.199, 5.8]]}}, "structure_relaxed_by_dft": {"cubic_cell_side_angstrom": 9.705, "positions_angstrom": {"C": [[9.542, 4.854, 9.479], [6.551, 0.735, 4.003], [4.269, 8.847, 0.99], [0.525, 2.627, 2.721], [7.975, 5.179, 7.568], [0.264, 3.827, 1.994], [9.603, 5.075, 2.586], [8.457, 7.224, 2.289], [0.124, 7.318, 9.308], [4.864, 8.394, 9.432], [4.32, 0.827, 5.533], [6.433, 9.121, 1.952], [0.913, 0.232, 4.397], [7.038, 0.63, 9.364], [2.989, 9.041, 3.603], [5.123, 5.76, 4.634], [8.617, 8.903, 8.362], [7.406, 1.803, 8.649], [2.199, 9.217, 4.89], [4.035, 8.195, 8.326], [1.59, 1.895, 7.496], [2.109, 9.236, 7.206], [7.117, 9.166, 8.487], [9.676, 5.301, 3.964], [8.833, 6.26, 4.624], [0.87, 0.083, 2.796], [1.136, 1.633, 4.863], [0.891, 0.165, 9.452], [5.216, 9.675, 4.56], [3.18, 7.268, 6.126], [8.984, 7.474, 7.998], [0.576, 1.374, 0.621], [0.641, 1.39, 2.042], [6.478, 6.972, 8.09], [2.874, 9.167, 1.16], [5.942, 5.256, 0.786], [2.85, 0.399, 5.978], [5.392, 6.497, 7.113], [6.496, 9.484, 7.056], [6.011, 6.52, 5.688], [9.338, 4.596, 8.014], [6.707, 0.573, 1.003], [1.981, 8.152, 6.095], [0.871, 2.734, 4.119], [7.588, 8.346, 4.207], [5.425, 6.201, 1.892], [7.807, 6.602, 7.885], [9.224, 0.263, 7.446], [6.886, 2.988, 9.205], [9.463, 8.813, 0.026], [9.212, 6.124, 1.748], [2.715, 8.726, 8.466], [9.458, 6.1, 0.37], [6.281, 4.129, 1.492], [6.316, 7.997, 9.152], [5.664, 5.486, 3.235], [0.972, 0.464, 7.851], [8.378, 1.59, 7.508], [2.223, 9.326, 9.669], [8.198, 7.2, 3.726], [6.148, 4.241, 2.887], [4.985, 9.059, 2.18], [6.424, 1.889, 3.11], [4.407, 9.164, 3.435], [0.224, 2.527, 9.675], [2.098, 1.737, 6.029], [6.365, 3.118, 3.693], [7.316, 9.388, 3.184], [6.616, 2.916, 0.872], [6.613, 1.789, 1.685], [4.209, 7.425, 7.125], [0.072, 3.737, 0.614], [2.251, 9.261, 2.456], [4.857, 5.072, 7.487]], "O": [[4.352, 1.766, 8.227], [2.48, 6.583, 1.064], [3.205, 2.228, 0.811], [2.89, 3.998, 8.973], [3.475, 2.618, 3.383]], "Si": [[1.293, 4.423, 4.812], [0.237, 7.246, 6.189], [6.261, 8.372, 5.52], [5.281, 1.129, 7.052], [2.008, 6.962, 9.229], [8.989, 9.03, 1.993], [3.581, 2.495, 5.051], [9.13, 9.328, 5.474], [6.738, 7.424, 1.283], [7.536, 1.166, 5.81], [3.255, 3.38, 1.973], [2.965, 2.395, 8.841], [3.262, 6.143, 4.578], [6.374, 4.706, 8.625], [1.048, 5.178, 6.873], [9.697, 2.779, 7.885], [3.517, 5.98, 2.163], [7.58, 5.411, 5.745], [3.047, 5.301, 7.975], [6.854, 3.273, 5.425], [4.859, 4.237, 5.815]]}}, "run_times": ["melt and quenches on learned NEPs in LAMMPS, and an anneal on PET-MAD-S 1.6, 6 runs (100 atoms): 5,159 to 7,336 s each on 4 vCPUs (AMD EPYC).", "r²SCAN+rVV10 relaxation in VASP, 3 runs (100 atoms): 401 to 979 s each on 16 vCPUs (AMD EPYC).", "r²SCAN response to a field in VASP (100 atoms): 2,137 s on 16 vCPUs (AMD EPYC).", "a step, with no result: 505 s on 16 vCPUs (AMD EPYC).", "r²SCAN+rVV10 elastic constants in VASP, 3 runs (100 atoms): 471 to 867 s each on 16 vCPUs (AMD EPYC, Intel Xeon).", "HSE06 levels in VASP (100 atoms): 62 s on 16 vCPUs (AMD EPYC).", "r²SCAN optical spectrum in VASP (100 atoms): 181 s on 16 vCPUs (AMD EPYC)."]}